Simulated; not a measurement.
{"formula": "Ho2Si4CN6", "space_group": "P2_1/c", "property": "point defect", "of": {"defect": "interstitial H"}, "method": {"name": "HSE06 supercell at one k-point, with the atoms held where r²SCAN left them after a search in PBEsol, and corrected for its size", "program": "VASP 6.6.1, with our DFT code for the band gap and the permittivities, and pydefect 0.10.1 for the correction", "known_error": "Hydrogen's levels were 0.09 eV from measured ones on average in eight semiconductors, though in wide gaps it came out deep where a shallow state is also seen."}, "notes": ["Charges from +1 to −1 were calculated, in a supercell of 104 atoms whose images lie 11.5 Å apart. There, at one mean-value k-point, away from Γ, VASP relaxed twelve defect structures with PBEsol, and then, with r²SCAN, the best at each charge that the defect held. A relaxation stops, often at its first step in the second functional, once it is predicted to gain under 4 meV more in the first or 8 meV in the second, and that gain is counted. One that runs out of steps may have up to 50 meV left. The size correction (after Kumagai and Oba) uses a static permittivity of 14.0 to 18.9 by axis.", "Only its likeliest places were calculated, so a lower one may have been missed. Only the nearest neighbours are listed, so longer bonds may be left out.", "The remaining notes are on the crystal's structure and ground state.", "Ho is calculated as trivalent, with its 4f electrons held in the core, so their moment and levels are left out. Its PAW file is pslibrary's, regenerated with an added f projector that was set by agreement with VASP.", "The gap in r²SCAN is usually too narrow, but the 4f levels that are left out, above all Pr's and Tb's, can really lie inside a wide gap, and make the real one narrower still."], "caution": "Some of these results are doubtful; see the notes after them.", "values": {"host_band_gap_eV": 4.42, "stable_charges": [1, -1], "transition_levels": [{"charges": "+1/-1", "above_valence_band_eV": 2.74, "below_conduction_band_eV": 1.68}]}, "structure": {"cell": {"a": 5.901, "b": 9.9, "c": 11.839, "beta": 119.6}, "sites": [["Ho", "4e", 0.1552, 0.0877, 0.4175], ["Ho", "4e", 0.1707, 0.0669, 0.9057], ["Si", "4e", 0.1786, 0.2269, 0.6589], ["Si", "4e", 0.2974, 0.7046, 0.8234], ["Si", "4e", 0.3354, 0.7124, 0.5792], ["Si", "4e", 0.4957, 0.521, 0.2502], ["C", "4e", 0.475, 0.7089, 0.247], ["N", "4e", 0.0056, 0.2099, 0.0014], ["N", "4e", 0.021, 0.2388, 0.2466], ["N", "4e", 0.2023, 0.0532, 0.6362], ["N", "4e", 0.2561, 0.5348, 0.7769], ["N", "4e", 0.4409, 0.5445, 0.6009], ["N", "4e", 0.4598, 0.7126, 0.9902]], "relaxed_in": "r²SCAN", "starting_structure": "a calculated one from the Materials Project"}, "ground_state": {"method": "r²SCAN", "program": "our DFT code", "energy_above_hull_meV_per_atom": 0, "magnetic_order_without_4f_moments": "none"}, "notes_on_the_results": {"notes": ["VASP then ran HSE06 on four of the defect's structures and on the perfect cell, with the atoms held. Those are the states that were stable in r²SCAN or might become so, and the hybrid hasn't tested any other charge. The valence-band top is the perfect cell's highest level, moved by r²SCAN's step from its k-point to the true top, and the gap of 4.4 eV is HSE06's by our DFT code. The 4f electrons of Ho are held in the core, so any band edge, level or trapping that they would bring is left out.", "As the Fermi level rises through the gap, the defect's charge goes from +1 to −1. (+1/−1) lies 2.74 eV above the valence-band top and 1.68 eV below the conduction-band bottom. It takes more than one electron at once (negative U), and there the charge 0 lies 1.19 eV higher.", "Counting from the valence-band top, the study from r²SCAN's energies, in the same gap, has (+1/−1) at 2.71 eV.", "At a charge of +1, it has 1 N at 1.05 Å. At a charge of −1, it has 1 Si at 1.70 Å and 1 Ho at 2.03 Å.", "HSE06 often makes so wide a gap too narrow, by a few tenths of an eV or, in the widest, by over 2 eV, so levels may lie further from one edge or both than is given, and one just inside the true gap may be missed."]}, "run_times": {"this_property": ["Our DFT code, r²SCAN single point (52 atoms, 16 k-points): 12 s on 16 vCPUs (Intel Xeon).", "Our DFT code, HSE06 single point with band energies (52 atoms, 8 k-points, bands at 2 k-points): 5.1 min on 16 vCPUs (Intel Xeon).", "Our DFT code, r²SCAN single point with band energies (52 atoms, 45 k-points, bands at 4 k-points): 22 s on 16 vCPUs (Intel Xeon).", "Our DFT code, r²SCAN DFPT Γ-point phonons, permittivity and Born charges with their ground state (52 atoms, 16 k-points, 72-point k-mesh for the field's response in a reduced basis): 91 min on 16 vCPUs (Intel Xeon).", "pydefect, finite-size charge corrections, 19 runs: 1 to 3 s each on 4 vCPUs, summing to 47 s.", "Its runs, timed or not, include those on the perfect crystal, and the semilocal search for the defect's structures."]}}